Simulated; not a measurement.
{"formula": "BaCaAuBi", "space_group": "F-43m", "property": "lattice thermal conductivity", "of": {"temperature_K": 600}, "method": {"name": "the phonons' Boltzmann equation with three-phonon, four-phonon and isotope scattering, and wave-like tunnelling between branches, on forces from r²SCAN+rVV10", "program": "The DFT code, phono3py 4.13 and FourPhonon 1.3, with our own scripts for the force constants", "known_error": "In our tests near 300 K, some in PBEsol, crystals that were too anharmonic for this method or had imaginary modes came out at 0.3 to 4 times the measured value."}, "notes": ["Ba and Ca are ordered here on sites with like surroundings, over which a real sample may mix them at random. The conductivity is the ordered model's. Scattering by disorder is left out, so the disordered alloy's may be several times lower, above all where it mixes unlike masses.", "Wavevectors q are in the reciprocal axes of the conventional cell.", "The vibrations are calculated without spin–orbit coupling, which can shift them with such heavy atoms.", "The remaining notes are on the crystal's structure and ground state.", "Without spin–orbit coupling, the gap in r²SCAN+rVV10 of a compound of Pb, Bi or Po can be far wider than the real one, as it is in PbTe and Bi₂Te₃.", "With spin–orbit coupling a gap in r²SCAN+rVV10 is usually too narrow, so it needn't be nearer the real one than the gap without."], "caution": "Some of these results are doubtful; see the notes after them.", "structure": {"cell": {"a": 7.942}, "sites": [["Ba", "4a", 0, 0, 0], ["Ca", "4b", 0.5, 0.5, 0.5], ["Au", "4c", 0.25, 0.25, 0.25], ["Bi", "4d", 0.75, 0.75, 0.75]], "relaxed_in": "r²SCAN+rVV10", "starting_structure": "a calculated one from the Alexandria database"}, "values": {"conductivity_W_per_m_K": null}, "ground_state": {"method": "r²SCAN+rVV10", "program": "dft", "energy_above_hull_meV_per_atom": 84, "magnetic_order": "none"}, "notes_on_the_results": {"notes": ["The conductivity isn't settled, since in displacements as large as thermal motion's at 600 K the cubic forces are 34.0% of the harmonic ones, and we trust force constants of the lattice at rest only up to 30%. The fitted force constants give no imaginary phonon.", "Its phonons' widths are on average 50.1% of their frequencies, counting none as over 100%, where we trust this perturbation theory only up to 8%. Without four-phonon scattering, whose calculated rates are unsure once they are so high, the mean width would be 18.6%. The solution itself came to 0.18 W/(m K), as a mean over directions. That and the figures below may be far off, and count as no values. In our tests, crystals that were too anharmonic mostly came out at 0.4 to 0.9 times their measured conductivities, but CuI at 4 times. The force constants were fitted to the forces in 84 randomly displaced supercells, with Born charges found by perturbation theory with r²SCAN.", "The heat capacity is 1.32 MJ/(m³ K). In displacements as large as classical thermal motion's, the cubic forces are 34% of the harmonic ones. The strongest bonds set that figure, which says little of a loosely held atom. Over all the modes, most of which carry little heat, the phonons' widths are on average 50.1% of their frequencies, and would be 18.6% without four-phonon scattering. Four-phonon collisions make 53% of the scattering of those that carry the heat.", "Half of the heat is carried by phonons below 93 cm⁻¹, and nine tenths below 141, in a spectrum that reaches 164. Half is carried by free paths of over 0.27 nm, in modes that hold 11% of the heat capacity. Half is carried by phonons that are faster than 1.2 km/s, and half by those that live longer than 0.24 ps. These medians follow whichever modes still carry the heat, so more scattering can raise them.", "By frequency, in steps of 20 cm⁻¹ from zero, the shares of the heat are 8, 2, 10, 13, 31, 15, 9 and 12%. By branch, counted from the lowest at each wavevector, the first 6 carry 3, 4, 3, 2, 3 and 15%, and the other 6 together 70%.", "These are the 8 modes with the largest shares of the heat on this mesh of 3,375 wavevectors, each with its number of equivalent wavevectors, its frequency, speed and lifetime, and their joint share: branch 3 at q = (1/15, 1/15, 1/15), ×8, 11 cm⁻¹, 2.1 km/s, 0.89 ps, 1.1%; branch 6 at q = (7/15, 1/3, 1/15), ×48, 65 cm⁻¹, 1.1 km/s, 0.62 ps, 0.8%; branch 6 at q = (2/5, 4/15, 2/15), ×48, 61 cm⁻¹, 1.4 km/s, 0.35 ps, 0.8%; branch 6 at q = (7/15, 1/3, 1/5), ×48, 66 cm⁻¹, 1.1 km/s, 0.54 ps, 0.7%; branch 6 at q = (7/15, 1/5, 1/15), ×48, 62 cm⁻¹, 1.3 km/s, 0.42 ps, 0.7%; branch 8 at q = (3/5, 7/15, 1/15), ×48, 98 cm⁻¹, 1.5 km/s, 0.30 ps, 0.7%; branch 9 at q = (7/15, 1/5, 1/15), ×48, 102 cm⁻¹, 1.4 km/s, 0.31 ps, 0.7%; branch 2 at q = (1/5, 1/15, 1/15), ×24, 10 cm⁻¹, 1.8 km/s, 0.35 ps, 0.7%. The modes nearest Γ also stand for the longer waves that the mesh misses, so their shares, and those of the lowest frequencies, depend on the mesh. The four-phonon rates are sampled at random, so the lifetime and share of a mode that is scattered mostly that way can be far off.", "It would be 59% higher without four-phonon scattering, the same with one isotope of each element, and the same by relaxation times, which treat every collision as resisting the flow. Tunnelling between modes gives 73% of it, or 0.13 W/(m K), which is left out of the shares of the heat above. In grains of 100 nm, whose walls scatter every phonon, it is 0.18 W/(m K), or 100% as much. That includes 0.13 W/(m K) of tunnelling, which was calculated again with the walls' scattering added to the modes' widths. Of the heat in those grains, tunnelling aside, half is carried below 93 cm⁻¹ and nine tenths below 141, and the lowest three branches carry 10%. Tunnelling isn't calculated again for the mean values without four-phonon scattering and with one isotope of each element, but is held at 0.13 W/(m K).", "By the fitted force constants, the lowest optical mode at Γ is 37 cm⁻¹, with 66% of its kinetic energy on Au and 21% on Bi; and the lowest mode of the waves that double the cell, at L, is 24 cm⁻¹, moving the atoms mostly across the wavevector, with 87% of its kinetic energy on Au. Under 40 cm⁻¹ the fit can be off by tens of cm⁻¹, and can hide a weak instability. A mode can be low because its atoms are heavy, so these shares needn't show which atom is held most loosely.", "At 600 K its phonons are strongly damped. Heat then also shifts their frequencies, which is left out, and can change the value by a third or more.", "A separate calculation of its harmonic spectrum, by frozen waves, found no imaginary mode at its own wavevectors."]}, "run_times": {"this_property": ["Drawing of randomly displaced supercells: 1 s on 4 vCPUs (AMD EPYC).", "r²SCAN+rVV10 single point, 44 runs: from 5 s (28 atoms, 2×2×2 k-mesh) to 40 s (32 atoms, 18 k-points) on 16 vCPUs, summing to 8.3 min.", "r²SCAN+rVV10 single point, 44 runs: from 9 s (16 atoms, 2×2×2 k-mesh) to 21 s (28 atoms, 6 k-points) on 4 vCPUs (AMD EPYC), summing to 11 min.", "r²SCAN DFPT permittivity and Born charges with their ground state (4 atoms, 6×6×6 k-mesh, 10×10×10 k-mesh for the density and further k-points of its own for the field's response): 48 s on 4 vCPUs (AMD EPYC).", "phono3py and FourPhonon, phonon Boltzmann transport with three-phonon scattering and randomly sampled four-phonon processes, after a fit of force constants to given forces (4 atoms, 3,375 three-phonon q-points): 2.0 min on 16 vCPUs (AMD EPYC).", "Together these used 3.5 vCPU-hours."]}}